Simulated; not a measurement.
{"formula": "Cu3Ge", "space_group": "Pmmn", "property": "Bader charges", "method": {"name": "r²SCAN, with Bader's analysis of the density", "program": "our DFT code", "known_error": "In our tests on over 100 crystals, our DFT code's and VASP's mean charges of an element differed by 0.01 e in the median, and by about 0.3 e at most, in perchlorates, where our DFT code's match a calculation with all the electrons."}, "notes": ["A Bader charge is not an oxidation state: in a salt it's usually smaller, and in an alloy it also counts how the atoms share the space.", "Our own script averages the atoms' charges, and gives any maximum of the density on a bond between two like atoms of a non-metal or metalloid to those atoms.", "Electrons between the atoms, as in an electride, count as an atom's unless the density has a maximum there."], "values": {"mean_charges_e": {"Cu": 0.04, "Ge": -0.12}, "mean_basin_volumes_Å3": {"Cu": 11.5, "Ge": 14.9}}, "structure": {"origin_choice": 2, "cell": {"a": 4.166, "b": 5.251, "c": 4.522}, "sites": [["Cu", "2a", 0.25, 0.25, 0.1644], ["Cu", "4e", 0.25, 0.0013, 0.6639], ["Ge", "2b", 0.25, 0.75, 0.1757]], "relaxed_in": "r²SCAN", "starting_structure": "a calculated one from the Materials Project"}, "ground_state": {"method": "r²SCAN", "program": "our DFT code", "energy_above_hull_meV_per_atom": 15, "magnetic_order": "none"}, "run_times": {"this_property": ["Our DFT code, r²SCAN single point with Bader charges (8 atoms, 882 k-points): 44 s on 4 vCPUs (AMD EPYC)."]}}